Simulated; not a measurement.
{"formula": "Ba12Zn6Al", "space_group": "Im-3", "property": "magnetic moments under pressure", "method": {"name": "r²SCAN, from cells of slightly less and more volume with the shape and atoms relaxed, at 0 K", "program": "dft", "known_error": "In our tests of r²SCAN on three strongly magnetic metals, the net moment's fall with pressure was within 12% of the measured one in two of them, but three times too small in YFe₂, and in 29 crystals whose d ln m/d ln V was 1 or more, another meta-GGA found no magnetic order in half, and typically differed by a factor of two in the rest."}, "notes": ["The remaining notes are on the crystal's structure and ground state.", "r²SCAN can give a metal moments that are too large, or that the real one lacks, and can choose the wrong order."], "caution": "Some of these results are doubtful; see the notes after them.", "structure": {"cell": {"a": 11.725}, "sites": [["Ba", "24g", 0, 0.186, 0.2944], ["Zn", "12e", 0.1077, 0, 0.5], ["Al", "2a", 0, 0, 0]], "relaxed_in": "r²SCAN", "starting_structure": "a guess, made by putting other elements into a known structure and scaling its cell"}, "values": {"log_moment_slope_with_log_volume": 1.01, "hydrostatic_bulk_modulus_GPa": 14.0}, "ground_state": {"method": "r²SCAN", "program": "dft", "energy_above_hull_meV_per_atom": 57, "magnetic_order": "ferromagnetic", "kind_of_order_is_decided_in_this_method": false}, "notes_on_the_results": {"notes": ["Those differ slightly, which adds to the error of any difference between the runs, and can by itself fail a check.", "With 2% less and more volume (steps of 0.02 in ln V), and the shape and atoms relaxed, in the same magnetic order, the pressure changes by +0.29 and −0.27 GPa, which is a bulk modulus of 14.0 GPa.", "The integral of the spin density's size, which is 0.28 μB per atom, changes by −2.13% when squeezed and by +1.90% when stretched, so d ln m/d ln V is 1.01. The net moment changes by +0.026 and −0.024 μB per formula unit.", "The remaining notes are on the crystal's structure and ground state.", "The magnetic order is undecided, since the lowest states are too close to rank with confidence."]}, "run_times": {"this_property": ["r²SCAN relaxation in a fixed cell, 3 runs (19 atoms, 5×5×5 k-mesh, spin-polarised): from 77 s (3 steps) to 98 s (4 steps) on 16 vCPUs (Intel Xeon), summing to 4.5 min.", "r²SCAN relaxation in a fixed cell, 2 runs (19 atoms, 5×5×5 k-mesh, spin-polarised): 7.9 min (3 steps) and 11 min (4 steps) on 16 vCPUs (Intel Xeon).", "Together these used 6.3 vCPU-hours."]}}